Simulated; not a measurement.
{"formula": "PbVO2(SeO3)F", "space_group": "Pbca", "property": "relaxed structure and ground state", "method": {"name": "optB88-vdW", "program": "VASP 6.6.1", "in_general": "The crystal is relaxed with density functional theory in VASP, a plane-wave PAW code, using optB88-vdW, a nonlocal van der Waals functional, with spin. DFT starts from a learned potential's guess (PET-MAD or PET-OMat) where that lies near the starting structure, and from the starting structure too where the guess goes far. A few collinear magnetic orders are tried wherever a moment survives, and the relaxation keeps the starting symmetry unless such an order lowers it. All this is at 0 K, for perfectly ordered crystals, without zero-point energy, spin–orbit coupling or a Hubbard U. VASP gives the energies, forces and stresses, and our own optimiser moves the atoms and the cell, with the stress corrected for the finite cutoff.", "caveats": ["Spin–orbit coupling, which is left out, may narrow this gap. In our tests on 186 insulators with lead, pooled over methods from PBE and r²SCAN to hybrids and G₀W₀, it took 0.3 eV off the gap in the median, and up to 1.4."]}, "values": {"volume_Å3_per_atom": 14.56, "density_g_per_cm3": 5.53, "formation_energy_eV_per_atom": -1.884, "band_gap_eV": 2.66, "least_direct_gap_eV": 2.66, "magnetic_order": "none"}, "structure": {"cell": {"a": 8.172, "b": 13.003, "c": 9.866}, "sites": [["Pb", "8c", 0.1432, 0.1765, 0.2374], ["V", "8c", 0.0834, 0.5966, 0.9486], ["Se", "8c", 0.171, 0.5897, 0.5541], ["O", "8c", 0.0455, 0.0171, 0.373], ["O", "8c", 0.1302, 0.6086, 0.3874], ["O", "8c", 0.1367, 0.1532, 0.5686], ["O", "8c", 0.1808, 0.6661, 0.8362], ["O", "8c", 0.2304, 0.0419, 0.0562], ["F", "8c", 0.0975, 0.7047, 0.098]], "relaxed_in": "optB88-vdW", "starting_structure": "a measured one from the Crystallography Open Database", "before_relaxation": {"space_group": "Pbca", "cell": {"a": 8.147, "b": 13.026, "c": 9.812}, "sites": [["Pb", "8c", 0.142, 0.1733, 0.2343], ["V", "8c", 0.0827, 0.5972, 0.9502], ["Se", "8c", 0.1724, 0.5891, 0.55], ["O", "8c", 0.0449, 0.0155, 0.3717], ["O", "8c", 0.1336, 0.6076, 0.3845], ["O", "8c", 0.1411, 0.152, 0.5681], ["O", "8c", 0.1766, 0.6664, 0.8364], ["O", "8c", 0.2279, 0.04, 0.054], ["F", "8c", 0.0977, 0.7014, 0.0997]]}}, "measured": ["Measured at an unlisted temperature: a = 8.147 Å, b = 13.026 Å and c = 9.812 Å (Cao et al., Inorganic Chemistry, 2014; COD 4340647). The relaxed volume is 0.7% larger. In the measured cell, the relaxed fractional coordinates put every atom within 0.06 Å of its measured place."], "notes_on_the_results": {"notes": ["Relaxed PbVO₂(SeO₃)F: space group Pbca, 72 atoms in the primitive cell, 14.56 Å³ per atom, 5.53 g/cm³", "Neighbours: Pb has 6 O at 2.53 to 2.77 Å and 2 F at 2.55 and 2.58 Å [1 more O at 3.28 Å]. V has 5 O (2 at 1.64 to 1.68, 2 at 1.95 to 1.99 and 1 at 2.30 Å, the nearest two 106° apart) and 1 F at 2.04 Å [VO₅F octahedron, uneven bonds, angles 77 to 106°]. Se has 3 O (1 at 1.70 and 2 at 1.78 Å) [SeO₃ trigonal pyramid]. O1 has 2 V at 1.68 and 2.30 Å (98° apart) and 1 Pb at 2.59 Å. O2 has 1 Se at 1.70 Å and 2 Pb at 2.53 and 2.70 Å. O3 and O5 have 1 Se at 1.78 Å, 1 V at 1.95 to 1.99 Å (Se–O–V 123 to 129°) and 1 Pb at 2.60 to 2.77 Å. O4 has 1 V at 1.64 Å and 1 Pb at 2.68 Å (V–O–Pb 158°). F has 1 V at 2.04 Å and 2 Pb at 2.55 and 2.58 Å. The shortest V–V distance is 3.03 Å and Pb–V 3.76 Å.", "Formation energy: −1.884 eV per atom, from fcc Pb (space group Fm-3m), bcc V (space group Im-3m), trigonal Se (space group P3_121), O₂ molecules and F₂ molecules.", "Magnetism: no moments survive from a start with parallel spins.", "Band gap (optB88-vdW): 2.66 eV, direct, at Γ. The conduction bands are as low at a point near k = (0, 0, 0.39), to within 0.01 eV. Spin–orbit coupling, which is left out, may narrow this gap. In our tests on 186 insulators with lead, pooled over methods from PBE and r²SCAN to hybrids and G₀W₀, it took 0.3 eV off the gap in the median, and up to 1.4. Here k is in the reciprocal axes of the conventional cell."]}, "run_times": {"this_calculation": ["The learned potential PET-OMat, first guess at the structure, which DFT may not use (72 atoms): 13 s on 4 vCPUs (Intel Xeon).", "VASP, optB88-vdW single point (72 atoms, 8 k-points, spin-polarised, light settings): 22 min on 32 vCPUs (AMD EPYC).", "The learned potential PET-OMat, finite-difference Hessian to precondition DFT's relaxation, 2 runs (72 atoms): 16 to 17 s each on 4 vCPUs.", "VASP, optB88-vdW relaxation, 2 runs (72 atoms): 62 min (24 k-points, 3 steps) and 70 min (8 k-points, 7 steps) on 32 vCPUs.", "VASP, optB88-vdW single point with band energies (72 atoms, 12 k-points, bands at 63 k-points): 2.5 h on 32 vCPUs (AMD EPYC).", "Together these used 162 vCPU-hours."]}}